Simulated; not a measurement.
{"formula": "Sc4TeS2", "space_group": "Cmcm", "property": "band gap", "method": {"name": "HSE06, without phonons or spin–orbit coupling", "program": "dft", "known_error": "In our tests HSE06 closed several narrow gaps, of up to 0.3 eV, and an optical one of 0.75 eV. A zero can also be false where the real crystal has a lower symmetry."}, "notes": ["The calculation keeps the crystal's symmetry, so it could miss a gap that needs orbitals or charges to order, or atoms to pair."], "structure": {"cell": {"a": 3.746, "b": 12.22, "c": 12.466}, "sites": [["Sc", "4a", 0, 0, 0], ["Sc", "4c", 0, 0.4223, 0.25], ["Sc", "8f", 0, 0.2658, 0.6158], ["Te", "4c", 0, 0.1035, 0.25], ["S", "8f", 0, 0.3656, 0.0588]], "relaxed_in": "r²SCAN", "starting_structure": "a calculated one from the Alexandria database"}, "values": {"band_gap_eV": 0.0, "band_gap_with_spin_orbit_eV": null}, "ground_state": {"method": "r²SCAN", "program": "dft", "energy_above_hull_meV_per_atom": 26, "band_gap_eV": 0.0, "band_gap_with_spin_orbit_eV": 0.0, "magnetic_order": "none"}, "notes_on_the_results": {"notes": ["HSE06 with spin–orbit coupling wasn't run, since so plain a metal would have no gap with it either."]}, "run_times": {"this_property": ["HSE06 single point with band energies (14 atoms, 96 k-points, bands at 7 k-points): 7.5 min on 16 vCPUs (AMD EPYC)."]}}